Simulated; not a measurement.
{"formula": "Hf2N2S", "space_group": "P-3m1", "property": "point defect", "of": {"defect": "S on N's site"}, "method": {"name": "r²SCAN supercell at one k-point, searched from several starting structures in PBEsol, corrected for its size, and set against HSE06's band edges", "program": "VASP 6.6.1, with our DFT code for the band edges and the permittivity, and pydefect 0.10.1 for the correction"}, "notes": ["Charges from +1 to −1 were calculated, in a supercell of 60 atoms whose images lie 9.6 Å apart. There, at one mean-value k-point, away from Γ, VASP relaxed ten defect structures with PBEsol, and then, with r²SCAN, the best at each charge that the defect held. A relaxation stops, often at its first step in the second functional, once it is predicted to gain under 4 meV more in the first or 8 meV in the second, and that gain is counted. One that runs out of steps may have up to 50 meV left. The size correction (after Kumagai and Oba) uses a static permittivity of 21 to 25 by axis.", "Only the nearest neighbours are listed, so longer bonds may be left out.", "The remaining notes are on the crystal's structure and ground state.", "A real form can lie above another if it is made at high pressure or temperature. DFT can also misrank two forms, as r²SCAN puts rutile above anatase, and hcp Co above bcc.", "The gap in r²SCAN is typically 20 to 30% too narrow, by our tests."], "caution": "Some of these results are doubtful; see the notes after them.", "values": {"host_band_gap_eV": 1.76, "stable_charges": [1, 0], "transition_levels": [{"charges": "+1/0", "above_valence_band_eV": 1.75, "below_conduction_band_eV": 0.01, "kind": "shallow donor"}], "formation_energy_with_fermi_level_at_valence_band_top_eV": {"+1": 0.72, "0": 2.47}, "formation_energy_with_fermi_level_in_mid_gap_eV": 1.6, "growth_for_these_energies": {"favours_the_defect": "most", "chemical_potentials_from_elements_at_0_K_eV": {"S": -2.07, "N": -2.61}, "in_equilibrium_with": ["solid Hf₅S₈ (structure by analogy)", "solid HfS from the Materials Project"]}, "opposite_growth": {"chemical_potentials_from_elements_at_0_K_eV": {"S": -1.85, "N": -1.03}, "in_equilibrium_with": ["N₂ gas at 1000 K and 1 bar", "solid Hf₃N₄ from the Materials Project"], "adds_to_formation_energy_eV": 1.36}}, "structure": {"cell": {"a": 3.579, "c": 6.418}, "sites": [["Hf", "2d", "1/3", "2/3", 0.2966], ["N", "2d", "1/3", "2/3", 0.6342], ["S", "1a", 0, 0, 0]], "relaxed_in": "r²SCAN", "starting_structure": "a calculated one from the Materials Project"}, "ground_state": {"method": "r²SCAN", "program": "our DFT code", "energy_above_hull_meV_per_atom": 15, "magnetic_order": "none"}, "notes_on_the_results": {"notes": ["Aligned by the mean electrostatic potential, HSE06's valence-band top lies 0.36 eV below r²SCAN's, and its conduction-band bottom 0.21 eV above r²SCAN's, whose gap is 1.20 eV with the supercell's settings. These values leave out spin–orbit coupling, which hardly changes the ground state's gap. Unless it is said below, a deep level stays put while those edges move, so its depth changes by that edge's shift.", "The level (+1/0) is shallow: no deeper state of its electron was found by a search that began in PBEsol, and a hydrogen-like model with a calculated band mass of 0.44 free-electron masses binds it by roughly 0.012 eV.", "At a charge of +1, it has 4 Hf at 2.39 to 2.47 Å and 3 N at 2.77 Å, where N had 4 Hf at 2.11 to 2.17 Å and 3 N at 2.69 Å.", "At a charge of −1 the extra electrons spread widely from each of the search's usual starting structures that settled in PBEsol, whose conduction band lies too low. So four distorted starting structures were relaxed again at a k-point where that band lies 0.18 eV higher. None gave a settled structure with those electrons localised in the gap. A DX centre isn't ruled out.", "These numbers aren't settled, and are only for information. With the Fermi level at the valence-band top, the formation energy came out at 5.07 eV at a charge of −1.", "N₂ is taken as no richer than at 1000 K and 1 bar, and all else is at 0 K. The supercell's shape and volume were held, and the strain around this S reaches its images, so the formation energies may be too high or too low.", "The remaining notes are on the crystal's structure and ground state.", "The crystal lies 15 meV per atom above another structure of this formula, one built by analogy with a form of Zr₂N₂S, in space group P6_3/mmc."], "on_the_method": {"known_error": "This sort of defect wasn't checked systematically, but donors' levels deeper than 0.1 eV were 0.4 eV from measured ones on average, and anion vacancies' 0.6 eV; formation energies were 0.5 eV off for Schottky and Frenkel pairs, nearly all in halides, and a like calculation of neutral oxygen vacancies was 0.8 eV off."}}, "run_times": {"this_property": ["Our DFT code, r²SCAN single point (5 atoms, 196 k-points): 5 s on 4 vCPUs (AMD EPYC).", "Our DFT code, HSE06 single point (5 atoms, 243 k-points): 13 s on 16 vCPUs (AMD EPYC).", "Our DFT code, r²SCAN single point with band energies (5 atoms, 320 k-points, bands at 4 k-points): 5 s on 4 vCPUs (AMD EPYC).", "Our DFT code, r²SCAN DFPT Γ-point phonons, permittivity and Born charges with their ground state (5 atoms, 243 k-points, further k-points of its own for the field's response): 32 s on 4 vCPUs (AMD EPYC).", "pydefect, finite-size charge corrections, 11 runs: 2 to 3 s each on 4 vCPUs (AMD EPYC), summing to 23 s.", "Its runs, timed or not, include those on the perfect crystal, and any on an element, but not those behind its hull of competing phases."]}}